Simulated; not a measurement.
{"formula": "Pd(O2)Cl2", "space_group": "P-1", "property": "Bader charges", "method": {"name": "r²SCAN+rVV10, with Bader's analysis of the density", "program": "our DFT code", "known_error": "In our tests on over 100 crystals, our DFT code's and VASP's mean charges of an element differed by 0.01 e in the median, and by about 0.3 e at most, in perchlorates, where our DFT code's match a calculation with all the electrons."}, "notes": ["A Bader charge is not an oxidation state: in a salt it's usually smaller, and in an alloy it also counts how the atoms share the space.", "Our own script averages the atoms' charges, and gives any maximum of the density on a bond between two like atoms of a non-metal or metalloid to those atoms.", "The remaining notes are on the crystal's structure and ground state.", "Where the moments lie on non-metals, the gap in r²SCAN+rVV10 can be far narrower than a hybrid functional's.", "r²SCAN+rVV10 can choose the wrong magnetic order, or give one to a crystal that really has none."], "values": {"mean_charges_e": {"Pd": 0.69, "Cl": -0.34, "O": -0.01}, "mean_basin_volumes_Å3": {"Pd": 18.1, "Cl": 26.3, "O": 15.6}}, "structure": {"cell": {"a": 3.36, "b": 3.776, "c": 8.948, "alpha": 80.76, "beta": 89.8, "gamma": 66.13}, "sites": [["Pd", "1a", 0, 0, 0], ["Cl", "2i", 0.4594, 0.0929, 0.8196], ["O", "2i", 0.1109, 0.8263, 0.5185]], "relaxed_in": "r²SCAN+rVV10", "starting_structure": "a calculated one from the Alexandria database"}, "ground_state": {"method": "r²SCAN+rVV10", "program": "our DFT code", "energy_above_hull_meV_per_atom": 50, "magnetic_order": "antiferromagnetic"}, "notes_on_the_results": {"notes": ["The remaining notes are on the crystal's structure and ground state.", "The crystal's relaxation began in space group C2/m with 5 atoms in the primitive cell, and didn't keep that symmetry."]}, "run_times": {"this_property": ["Our DFT code, r²SCAN+rVV10 single point with Bader charges (10 atoms, 224 k-points, spin-polarised): 16 s on 16 vCPUs (AMD EPYC)."]}}